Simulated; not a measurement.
{"formula": "HfV2", "space_group": "Fd-3m", "property": "the elastic constants, and the bulk, shear and Young's moduli", "method": {"name": "small strains, starting from the crystal as relaxed in PBEsol", "program": "our DFT code", "run_in": "PBEsol", "as_run": ["Our DFT code strained the relaxed crystal, in PBEsol."], "in_general": "The cell is strained slightly along each independent direction, its atoms are relaxed, and the elastic constants are read from the stresses, in the ground state's own method and magnetic order. The moduli are Hill's means for a dense polycrystal at 0 K. They say how a perfect crystal gives at first, and nothing of when it yields or breaks. Our DFT code, VASP or ABINIT gives the forces and stresses, and our own scripts fit the constants to them. Outside our DFT code they also relax the atoms, and they correct VASP's stress for its cutoff."}, "notes": ["Our DFT code strained the relaxed crystal, in PBEsol."], "structure": {"origin_choice": 2, "cell": {"a": 7.218}, "sites": [["Hf", "8a", 0.125, 0.125, 0.125], ["V", "16d", 0.5, 0.5, 0.5]], "relaxed_in": "PBEsol", "starting_structure": "a measured one from the Crystallography Open Database"}, "values": {"bulk_modulus_in_GPa": 156, "shear_modulus_in_GPa": 3, "Young's_modulus_in_GPa": 10}, "notes_on_the_results": {"notes": ["Elastic constants in GPa (atoms relaxed under strains of about 2%): C₁₁ = 163, C₁₂ = 152, C₄₄ = 2.3.", "A polycrystal, by Hill's mean: bulk modulus 156 GPa, shear modulus 3.2 GPa, Young's modulus 9.7 GPa, Poisson's ratio 0.49."]}, "run_times": {"this_calculation": ["Our DFT code, PBEsol relaxation in a fixed cell for the elastic constants, 2 runs (6 atoms, 13×13×13 k-mesh, 3 steps): 49 to 99 s each on 16 vCPUs (Intel Xeon)."]}}